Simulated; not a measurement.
{"formula": "CsNaThF6", "space_group": "P-3", "property": "refractive index and optical absorption", "method": {"name": "r²SCAN by independent particles, moved to HSE06's gap, without excitons, local fields, phonons or spin–orbit coupling", "program": "dft", "known_error": "In our tests on 54 crystals with direct gaps over 1.2 eV, it missed the refractive index measured below the gap by 3% on average, while Abbe numbers were about a quarter too high, and absorption near the edge was often only half the measured."}, "notes": ["The onsets rest on HSE06's gap, which is too narrow in such halides, and leave out excitons, which lower a real edge and so take back part of that error. In our tests on five, that gap lay from 1.5 eV under the measured edge of absorption to 0.3 above it.", "Coordinates of k are in the reciprocal axes of the conventional cell.", "The remaining notes are on the crystal's structure and ground state.", "The gap of a halide in r²SCAN is typically 25 to 35% too narrow, by our tests."], "caution": "Some of these results are doubtful; see the notes after them.", "structure": {"cell": {"a": 6.375, "c": 8.67}, "sites": [["Cs", "2d", "1/3", "2/3", 0.1034], ["Na", "2c", 0, 0, 0.3007], ["Th", "2d", "1/3", "2/3", 0.6102], ["F", "6g", 0.0772, 0.389, 0.414], ["F", "6g", 0.1217, 0.3761, 0.7921]], "relaxed_in": "r²SCAN", "starting_structure": "a guess, made by putting other elements into another crystal's structure, and relaxing or resizing it with learned potentials"}, "values": {"refractive_index_at_long_wavelengths": 1.5, "electronic_permittivity": 2.26, "refractive_index_at_589_nm": 1.51, "refractive_index_at_589_nm_by_polarisation": {"across c": 1.51, "along c": 1.52}, "birefringence_at_long_wavelengths": 0.009, "birefringence_at_589_nm": 0.009, "abbe_number": 90, "onset_of_direct_absorption_at_1_per_μm_eV": 9.17, "onset_above_band_gap_eV": 0.21, "onset_of_direct_absorption_at_10_per_μm_eV": 9.36, "direct_absorption_at_589_nm_per_μm": 0, "efficiency_of_an_ideal_solar_cell_0.5_μm_thick_by_direct_absorption_percent": 0.0}, "ground_state": {"method": "r²SCAN", "program": "dft", "energy_above_hull_meV_per_atom": 0, "magnetic_order": "none"}, "notes_on_the_results": {"notes": ["Every transition is moved up by 1.59 eV, which makes the least direct gap 9.03 eV, as in HSE06. The band gap in HSE06 is 8.95 eV, and without phonons nothing is absorbed between the two.", "The transition across r²SCAN's least direct gap, at a point near k = (0.06, 0.14, 0.06), is forbidden or nearly so: its Kane energy 2|p|²/m is under 0.01 eV. The first transition at that point whose mean Kane energy is 1 eV or more lies 0.88 eV higher.", "The polarisations' onsets lie close together: their spread, from where one reaches 1 per μm to where all do, is 0.02 eV.", "Up to 16 eV, the mean ε₂, smoothed by 0.1 eV, has peaks of 1.7 at 9.9 eV, 2.7 at 12.2 eV, 2.7 at 14.8 eV and 3.3 at 15.5 eV.", "Spin–orbit coupling, which is left out, narrows the least direct gap by 0.15 eV, and may move the onsets by as much."]}, "run_times": {"this_property": ["HSE06 single point with band energies (18 atoms, 18 k-points, bands at 4 k-points): 17 s on 16 vCPUs (AMD EPYC).", "r²SCAN single point with independent-particle optics (18 atoms, 72 k-points, 167 bands, k·p interpolation between the k-points): 67 s on 4 vCPUs (AMD EPYC).", "r²SCAN single point with independent-particle optics (18 atoms, 72 k-points, 1 k-point for the optics, 69 empty bands): 23 s on 4 vCPUs (AMD EPYC).", "Together these used 11 vCPU-minutes."]}}